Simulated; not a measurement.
{"material": "amorphous As₃₇Se₄₆Te₁₇", "nominal_atomic_percent": {"As": 37.0, "Se": 46.0, "Te": 17.0}, "how_its_cells_were_made": "A learned potential (a NEP) cooled 6 melts of about 100 atoms (starting temperature 1200 K) at 0.7 K/ps, under 0.3 GPa, and another, PET-MAD, annealed them. VASP, in r²SCAN+rVV10 without spin, then relaxed each glass's atoms and volume at 0 K. The melts were cooled under a load, which was chosen to bring six trial glasses near their measured densities. So fast a quench leaves more disorder than a real glass has, and the composition may really crystallise or unmix.", "cells": 6, "density": {"method": "The volume that VASP's r²SCAN+rVV10 gave after the learned potential's quench.", "known_error": "It was about 4% under the measured density in 32 chalcogenide glasses and films.", "g_per_cm3": 4.71}, "thermal_conductivity": {"method": "Calculated by the harmonic theory of Allen and Feldman, in r²SCAN+rVV10 without spin, by our plane-wave PAW DFT code. That relaxed each cell's atoms again at its volume, to 0.003 eV/Å, and found its force constants by perturbation theory, at 300 eV and Γ. They were interpolated to 4×4×4 wavevectors, with the long-ranged forces of the Born charges. A mode's diffusivity sums its couplings to the others by the heat flux, and we gave that sum's delta function a Gaussian's standard deviation of 0.35 meV, which is four spacings of the lower half of the modes. The modes have Bose–Einstein statistics, and the structure is frozen at every temperature. Anharmonicity, the long free paths of sound waves, any electrons' heat and a film's interfaces are left out.", "known_error": "It usually reads low, and it failed its check on changes. For about 35 chalcogenide glasses and films at room temperature, it gave a median of about 0.75 of the measured value, and 0.6 to 1.15 for eight in ten. Most bulk selenides read about 0.7, as did Ge₂Sb₂Te₅, the best-measured film, while one laboratory's films and two Te-rich glasses mostly read high. It followed the changes among bulk Ge–Ga–Se glasses, but among like tellurides it did worse than assuming none. Other temperatures are unchecked, and many such glasses soften or crystallise below 600 K.", "numerical_tests": "In tests on about ten chalcogenide cells, another k-point moved the value at 300 K by up to 4%, and the recommended 500 eV by about 1% at most. Leaving out the Born charges' forces lowered it by 2 to 6%. VASP's force constants, with our own sum, gave 7% more in one cell. Twice the atoms moved GeSe₂'s by −1 ± 3%.", "cautions": ["Some of these results are doubtful; see the notes after them."], "at_300_k_w_per_m_k": 0.143, "its_standard_error_over_the_cells": 0.004, "by_cell_at_300_k_w_per_m_k": {"1": 0.126, "2": 0.142, "3": 0.149, "4": 0.155, "5": 0.141, "6": 0.144}, "thermal_diffusivity_at_300_k_mm2_per_s": 0.109, "by_temperature_w_per_m_k": {"100 K": 0.13, "150 K": 0.137, "200 K": 0.141, "250 K": 0.142, "300 K": 0.143, "400 K": 0.144, "500 K": 0.144, "600 K": 0.144}, "notes_on_the_results": {"cautions": ["In cells 4 and 6, some interpolated modes away from Γ are imaginary, and are left out."]}}, "minimum_thermal_conductivity": {"method": "Cahill and Pohl's formula, for comparison, with the speeds of sound from Voigt's averages of VASP's r²SCAN+rVV10 elastic constants. For those a learned potential proposed how the ions follow a strain.", "known_error": "It reads high. For about 35 chalcogenides, the value at 300 K was a median 1.3 times the measured one, and 1.1 to 2.1 for eight in ten. Such cells' Young's moduli average about 14% under the measured ones, so the speeds are probably a little low.", "longitudinal_and_transverse_speeds_km_per_s": [2.16, 1.14], "at_300_k_w_per_m_k": 0.25, "at_high_temperature_w_per_m_k": 0.25}, "thermodynamics": {"method": "Our harmonic sums over the same r²SCAN+rVV10 modes of our DFT code, at constant volume.", "known_error": "They weren't checked against measurements. They leave out anharmonicity, expansion, the glass transition and the configurational entropy.", "heat_capacity_j_per_g_k": {"100 K": 0.211, "150 K": 0.247, "200 K": 0.264, "250 K": 0.273, "300 K": 0.278, "400 K": 0.283, "500 K": 0.286, "600 K": 0.287}, "vibrational_entropy_at_300_k_j_per_k_and_mole_of_atoms": 43.7, "zero_point_energy_mev_per_atom": 24.3}, "vibrations": {"method": "Our sums over the same harmonic r²SCAN+rVV10 modes and Allen–Feldman diffusivities of our DFT code, with the cells pooled. A participation ratio is 1 where all atoms share a mode's energy equally.", "known_error": "They weren't checked against measurements. In four cells of various glasses, VASP's wavenumbers agreed within about 5 cm⁻¹ (root mean square). So small a cell describes the lowest band poorly, and overstates a localised mode's participation ratio.", "columns": ["per cent of the modes", "their mean diffusivity in mm²/s", "per cent of the conductivity at 300 K", "their mean participation ratio at Γ", "per cent of the infrared intensity at Γ, by the Born charges of every cell"], "by_wavenumber_per_cm": {"0 to 20": [3.5, 0.416, 13.9, 0.4, 0.3], "20 to 40": [10.5, 0.261, 26.2, 0.46, 1.3], "40 to 60": [12.0, 0.184, 21.2, 0.47, 2.6], "60 to 80": [11.3, 0.143, 15.3, 0.44, 3.8], "80 to 100": [10.1, 0.098, 9.3, 0.39, 3.5], "100 to 120": [7.5, 0.057, 4.0, 0.31, 3.4], "120 to 140": [4.8, 0.025, 1.1, 0.18, 3.1], "140 to 160": [2.1, 0.012, 0.2, 0.07, 3.5], "160 to 180": [2.4, 0.01, 0.2, 0.05, 6.9], "180 to 200": [5.3, 0.021, 1.0, 0.1, 15.7], "200 to 220": [7.9, 0.039, 2.7, 0.18, 25.6], "220 to 240": [8.9, 0.032, 2.5, 0.18, 15.8], "240 to 260": [8.2, 0.022, 1.6, 0.16, 8.3], "260 to 280": [5.1, 0.017, 0.7, 0.12, 5.6], "280 to 300": [0.2, 0.002, 0.0, 0.05, 0.3], "300 to 320": [0.1, 0.001, 0.0, 0.02, 0.4]}}, "dielectric_response": {"method": "Perturbation theory in r²SCAN+rVV10 by our DFT code, on one shifted k-point, with the ions' part from the harmonic modes at Γ. One soft mode can dominate that part in a cell, so these are medians over every cell.", "known_error": "These weren't checked against measurements, and defect levels in a quenched cell's gap can inflate them. In 99 chalcogenide cells the electronic constant was a median 6% above that of a method in VASP, and the static one 9%. In cells 2 and 5, the program warned that the k-points may be too few for this response.", "electronic_dielectric_constant": 9.98, "static_dielectric_constant": 15.8, "mean_born_charges_e": {"As": 1.69, "Se": -1.29, "Te": -0.17}}, "run_times": ["r²SCAN+rVV10 relaxation, perturbation theory with a field and Allen–Feldman sums in our DFT code, 6 runs (98 to 102 atoms): 1,014 to 1,558 s each on 16 vCPUs (AMD EPYC)."]}